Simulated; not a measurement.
{"formula": "CuInSeS", "space_group": "I2_12_12_1", "property": "band gap", "method": {"name": "HSE06, without phonons or spin–orbit coupling, but for the values that name the coupling", "program": "dft", "known_error": "In our tests on 80 compounds of Cu or Ag, HSE06 missed the measured gap by 0.35 eV on average, and was usually too narrow."}, "notes": ["The change that spin–orbit coupling makes to the gap is from HSE06 made self-consistent with it."], "values": {"band_gap_eV": 0.98, "gap_type": "direct", "valence_top_at": "Γ", "conduction_bottom_at": "Γ", "least_direct_gap_eV": 0.98, "band_gap_with_spin_orbit_eV": 0.94, "least_direct_gap_with_spin_orbit_eV": 0.94}, "measured": ["Measured on InCuSeS (alloy, I-42d): band gap 1.2 eV.", "Measured on CuInSSe (I-42d): band gap 1.25 eV (powder, diffuse reflectance)."], "structure": {"cell": {"a": 5.653, "b": 5.663, "c": 11.411}, "sites": [["Cu", "4c", 0, 0.25, 0.14], ["In", "4c", 0, 0.25, 0.6274], ["Se", "4b", 0.25, 0.4639, 0], ["S", "4a", 0.2275, 0, 0.25]], "relaxed_in": "r²SCAN", "starting_structure": "a calculated one from the Materials Project"}, "ground_state": {"method": "r²SCAN", "program": "dft", "energy_above_hull_meV_per_atom": 5, "band_gap_eV": 0.2, "magnetic_order": "none"}, "run_times": {"this_property": ["HSE06 single point, 2 runs (8 atoms, 75 k-points): 33 to 40 s each on 16 vCPUs.", "HSE06 single point with band energies (8 atoms, 75 k-points, bands at 4 k-points): 46 s on 16 vCPUs (AMD EPYC).", "r²SCAN+SOC single point with band energies (8 atoms, 72 k-points, with a search for the band edges): 59 s on 16 vCPUs (AMD EPYC).", "HSE06+SOC single point (8 atoms, 75 k-points): 4.4 min on 16 vCPUs (AMD EPYC).", "HSE06+SOC single point with band energies (8 atoms, 75 k-points, bands at 4 k-points): 7.0 min on 16 vCPUs (AMD EPYC).", "Together these used 3.8 vCPU-hours."]}}